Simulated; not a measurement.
{"material": "amorphous SiO₂/largely crystalline HfO₂ with an oxide layer of 50% Ra and 50% Th", "family": "dipole layers between amorphous silica and largely crystalline hafnia", "design": {"dopant": "Ra", "codopant": "Th", "share": 50}, "added_cations_1e14_per_cm2": {"Ra": 3.63, "Th": 3.63}, "method": "Learned potentials made this structure. NEP89 quenched the two films, and PET-MAD relaxed them, and then, with every mass set to 25 u, melted the middle of the stack at 5000 K, held it at 3200 K for 4.5 ps, cooled it to 1400 K in 9 ps and then to 100 K, and relaxed it. r²SCAN at 500 eV (PAW, Γ point, dipole correction) then relaxed it for up to 12 steps, towards 0.12 eV/Å. Atoms tagged 0 stayed where the potentials put them, and those tagged 2 moved as one body. The undoped stacks' and crystalline oxides' values were calculated beforehand in the DFT code, with the same PAW files. A threshold shift is the vacuum step of a blank, which is the same stack with a layer of HfO₂, less this stack's.", "check_against_measurements": "This method missed its check: for six elements, differences between mean shifts were 0.32 V off, where 0.25 was allowed and predicting no change gives 0.44. That supports a large change's direction, and not its size. The other quantities are unchecked. No measured shift was compared for Ra. No measured shift was compared for Th.", "limits": "There is no silicon channel, gate metal or fixed charge, and the layer was put at the interface by hand. The potentials have no explicit long-range electrostatics. PET-MAD's energies favour large dipoles more than r²SCAN's do, so it probably exaggerates differences between layers. The slab's free faces can set its gap. The melt's height is fixed by an assumed volume for each oxide, which the added thickness mostly repeats.", "note": "This is one small glass. Its step scatters from glass to glass by 0.6 to 1.2 V, depending on the layer, so only the mean of many is a prediction. A state's shares are as the DFT code divides it among the atoms, and another division would give other shares.", "zero_of_the_shifts": "The blank only adds HfO₂ to HfO₂, which should shift nothing, yet its vacuum step lies 0.26 ± 0.05 V from that of the stack with no layer, for an unknown cause. So the zero of these shifts is unsure by about that much, and those from the blank were mostly more negative than the measured ones.", "threshold_shift_of_all_cells_V": {"mean": -0.759, "standard_error": 0.076, "cells": 128, "mean_from_the_stack_with_no_layer": -0.494}, "r2SCAN": {"vacuum_step_hafnia_less_silica_eV": 0.064, "slab_gap_eV": 3.753, "highest_filled_state_shares": {"O": 0.95, "Si": 0.0, "Hf": 0.05, "Ra": 0.0, "Th": 0.0}, "lowest_empty_state_shares": {"O": 0.5, "Si": 0.06, "Hf": 0.13, "Ra": 0.04, "Th": 0.27}, "threshold_shift_V": -1.623, "largest_force_left_eV_per_angstrom": 0.095, "dopants": {"Ra": {"effective_coordination_number": 6.89, "oxygen_bond_angstrom": 2.842, "share_of_its_oxygens_on_Si": 0.17, "share_of_its_oxygens_on_Hf": 0.9}, "Th": {"effective_coordination_number": 5.46, "oxygen_bond_angstrom": 2.333, "share_of_its_oxygens_on_Si": 0.61, "share_of_its_oxygens_on_Hf": 0.5}}, "Si_O_Si_bridges": 41, "oxygens_on_one_Si": 14, "O_O_bonds": 0}, "structure_from_the_learned_potentials": {"cell_angstrom": [10.5, 10.5, 30.0], "elements": "O O Si O O O O Si Si O O Si O O O Si O O Si Si Si O O Si O O O Si O O Si Si O O O O O Si Si O O O Si Si O O Si O O Si O O O O O O O O O Si O Si Si O O O O Si Si O O Si O Hf O Hf O Hf Hf O O Hf Hf O O O O Hf O O O O O O O Hf O Hf O Hf O Hf O O Hf O O Hf O O O Hf O Hf O O O O O Hf O O O Hf O O O O Hf Hf O Hf Hf Hf O O O Hf O O O O O Hf Ra O O O O Th O Th O Ra Th O O O O Th O O Ra Ra", "tags": "01110100010100111001001000001100110001001010111011101010000110101111011111221112112122221122211211111212211122222222111112111212122112122221122211111111111111111111", "positions_angstrom": [[2.293, 9.936, 7.297], [7.99, 0.519, 9.725], [5.264, 6.807, 15.036], [2.79, 5.531, 10.861], [10.026, 10.475, 7.502], [1.185, 3.974, 18.815], [7.614, 9.796, 6.193], [3.198, 8.731, 6.702], [0.568, 2.601, 8.77], [4.102, 1.439, 12.892], [9.346, 1.275, 5.405], [5.585, 9.099, 11.291], [1.461, 1.271, 8.778], [9.196, 4.045, 5.536], [4.923, 3.891, 12.895], [6.552, 6.446, 9.875], [6.706, 6.269, 15.616], [6.15, 9.936, 8.349], [1.002, 10.329, 8.196], [5.828, 5.202, 12.562], [3.392, 6.002, 7.578], [3.493, 7.612, 7.855], [5.008, 6.393, 13.433], [0.441, 7.893, 5.902], [5.853, 1.203, 6.387], [0.282, 7.858, 7.544], [1.754, 5.787, 7.645], [6.083, 5.442, 6.844], [8.124, 6.234, 10.238], [5.421, 0.076, 10.62], [0.398, 6.431, 8.354], [9.341, 2.633, 6.326], [6.141, 7.968, 10.294], [3.612, 3.071, 10.753], [2.081, 8.043, 5.63], [0.166, 2.857, 7.228], [4.703, 9.292, 6.22], [2.96, 4.265, 9.854], [6.062, 10.117, 6.732], [10.09, 9.16, 5.321], [9.31, 8.488, 10.796], [6.029, 2.026, 8.848], [1.33, 3.951, 14.221], [9.2, 10.286, 6.097], [0.994, 9.376, 9.531], [1.488, 3.776, 9.374], [0.141, 9.415, 10.883], [9.614, 5.577, 7.758], [10.226, 0.421, 11.227], [3.732, 2.9, 12.363], [9.75, 2.489, 9.803], [6.267, 6.156, 8.287], [1.687, 5.57, 14.153], [4.55, 5.86, 6.377], [0.986, 8.87, 12.174], [10.116, 6.56, 5.39], [7.469, 5.895, 6.071], [5.995, 3.833, 6.848], [8.076, 2.392, 7.305], [6.399, 0.569, 9.437], [4.171, 8.652, 11.973], [9.087, 5.544, 6.182], [9.008, 1.331, 10.676], [3.85, 4.76, 8.548], [9.91, 6.446, 12.38], [1.727, 0.17, 14.46], [7.317, 5.139, 13.111], [9.447, 6.863, 10.897], [6.465, 2.39, 7.33], [8.05, 1.464, 12.02], [0.274, 6.527, 9.952], [7.59, 0.245, 13.029], [3.002, 4.674, 21.017], [8.129, 0.361, 20.611], [4.812, 0.594, 22.67], [8.304, 1.856, 24.249], [3.22, 10.008, 21.003], [0.079, 3.407, 17.278], [7.548, 2.349, 18.198], [6.55, 3.007, 24.678], [6.609, 4.524, 20.987], [6.171, 5.881, 17.653], [10.05, 4.441, 23.146], [1.175, 1.582, 17.611], [4.811, 5.844, 22.664], [10.057, 0.565, 24.623], [1.3, 0.599, 22.665], [4.806, 7.103, 24.246], [10.156, 4.173, 21.077], [8.924, 10.081, 13.738], [10.059, 8.256, 24.676], [8.307, 8.572, 22.862], [4.808, 8.57, 22.857], [7.554, 9.26, 16.604], [8.657, 0.609, 18.72], [4.804, 1.856, 24.249], [1.656, 3.467, 15.744], [1.152, 5.385, 20.217], [4.667, 5.185, 18.843], [5.575, 9.579, 17.008], [6.527, 9.764, 20.971], [1.301, 1.856, 24.247], [5.14, 8.439, 15.154], [1.3, 3.323, 22.856], [1.303, 7.107, 24.242], [4.786, 10.132, 18.746], [10.303, 5.28, 16.487], [1.718, 0.09, 16.512], [6.56, 0.565, 24.62], [4.803, 3.318, 22.854], [3.053, 5.814, 24.608], [10.056, 9.693, 23.149], [8.299, 5.849, 22.665], [3.052, 4.437, 23.143], [8.301, 3.322, 22.858], [1.295, 5.847, 22.662], [10.251, 3.831, 13.932], [9.852, 9.938, 20.935], [10.308, 7.552, 15.081], [0.242, 9.252, 14.192], [3.965, 2.252, 19.864], [3.054, 8.254, 24.674], [6.43, 3.843, 17.432], [4.851, 0.554, 20.46], [9.969, 6.504, 20.126], [6.554, 5.814, 24.622], [8.942, 3.71, 18.813], [6.554, 8.255, 24.679], [8.505, 5.128, 20.311], [6.559, 9.689, 23.151], [8.312, 0.598, 22.667], [8.249, 0.444, 15.842], [4.759, 3.988, 20.364], [6.552, 4.44, 23.148], [6.68, 1.845, 20.044], [10.051, 3.008, 24.676], [3.054, 0.564, 24.616], [8.305, 7.104, 24.25], [3.053, 3.005, 24.674], [7.633, 6.27, 18.856], [8.946, 2.264, 16.562], [1.306, 8.573, 22.852], [10.05, 5.815, 24.618], [3.057, 9.689, 23.149], [1.224, 1.516, 20.288], [6.499, 1.052, 16.951], [6.854, 0.831, 14.34], [1.888, 6.566, 18.72], [2.351, 8.15, 14.308], [1.826, 6.653, 16.413], [4.142, 6.037, 15.951], [9.069, 5.653, 14.416], [10.223, 10.205, 15.976], [9.504, 8.422, 18.421], [3.864, 10.014, 13.905], [6.664, 9.5, 12.472], [5.429, 7.753, 17.828], [3.827, 0.138, 16.142], [1.69, 8.764, 17.207], [2.375, 6.928, 12.427], [2.337, 3.298, 13.121], [5.742, 5.511, 10.955], [4.009, 7.658, 20.057], [4.33, 2.916, 16.295]]}, "structure_after_r2SCAN": {"cell_angstrom": [10.5, 10.5, 30.0], "elements": "O O Si O O O O Si Si O O Si O O O Si O O Si Si Si O O Si O O O Si O O Si Si O O O O O Si Si O O O Si Si O O Si O O Si O O O O O O O O O Si O Si Si O O O O Si Si O O Si O Hf O Hf O Hf Hf O O Hf Hf O O O O Hf O O O O O O O Hf O Hf O Hf O Hf O O Hf O O Hf O O O Hf O Hf O O O O O Hf O O O Hf O O O O Hf Hf O Hf Hf Hf O O O Hf O O O O O Hf Ra O O O O Th O Th O Ra Th O O O O Th O O Ra Ra", "tags": "01110100010100111001001000001100110001001010111011101010000110101111011111221112112122221122211211111212211122222222111112111212122112122221122211111111111111111111", "positions_angstrom": [[2.293, 9.936, 7.297], [8.021, 0.522, 9.68], [5.505, 7.027, 14.983], [2.818, 5.553, 10.84], [10.026, 10.475, 7.502], [1.528, 4.385, 18.673], [7.614, 9.796, 6.193], [3.198, 8.731, 6.702], [0.568, 2.601, 8.77], [4.351, 1.576, 12.88], [9.346, 1.275, 5.405], [5.674, 9.109, 11.293], [1.461, 1.271, 8.778], [9.196, 4.045, 5.536], [4.894, 4.077, 12.876], [6.624, 6.468, 9.864], [6.984, 6.555, 15.514], [6.15, 9.936, 8.349], [1.002, 10.329, 8.196], [5.959, 5.28, 12.57], [3.392, 6.002, 7.578], [3.493, 7.612, 7.855], [5.255, 6.557, 13.393], [0.441, 7.893, 5.902], [5.853, 1.203, 6.387], [0.282, 7.858, 7.544], [1.754, 5.787, 7.645], [6.083, 5.442, 6.844], [8.199, 6.254, 10.195], [5.477, 0.086, 10.627], [0.398, 6.431, 8.354], [9.341, 2.633, 6.326], [6.234, 7.996, 10.276], [3.71, 3.089, 10.689], [2.081, 8.043, 5.63], [0.166, 2.857, 7.228], [4.703, 9.292, 6.22], [2.971, 4.278, 9.86], [6.062, 10.117, 6.732], [10.09, 9.16, 5.321], [9.364, 8.498, 10.803], [6.029, 2.026, 8.848], [1.511, 3.931, 14.192], [9.2, 10.286, 6.097], [1.019, 9.367, 9.517], [1.506, 3.764, 9.374], [0.19, 9.432, 10.894], [9.614, 5.577, 7.758], [10.27, 0.453, 11.153], [3.821, 2.965, 12.302], [9.74, 2.52, 9.766], [6.267, 6.156, 8.287], [2.027, 5.516, 14.181], [4.55, 5.86, 6.377], [1.047, 8.928, 12.178], [10.116, 6.56, 5.39], [7.469, 5.895, 6.071], [5.995, 3.833, 6.848], [8.076, 2.392, 7.305], [6.427, 0.574, 9.433], [4.25, 8.682, 11.946], [9.087, 5.544, 6.182], [9.031, 1.346, 10.638], [3.85, 4.76, 8.548], [9.964, 6.448, 12.372], [1.916, 0.29, 14.335], [7.408, 5.04, 13.168], [9.507, 6.875, 10.902], [6.465, 2.39, 7.33], [8.091, 1.5, 11.973], [0.313, 6.532, 9.94], [7.696, 0.287, 13.02], [3.425, 5.068, 20.983], [8.536, 0.928, 20.57], [5.246, 1.08, 22.652], [8.738, 2.342, 24.231], [3.635, 10.398, 21.015], [0.348, 3.572, 17.28], [7.755, 2.721, 18.079], [6.984, 3.493, 24.66], [7.056, 4.97, 20.992], [6.487, 6.206, 17.609], [10.484, 4.928, 23.128], [1.25, 1.742, 17.742], [5.245, 6.33, 22.646], [10.491, 1.051, 24.605], [1.734, 1.085, 22.647], [5.24, 7.589, 24.228], [10.583, 4.569, 21.029], [9.06, 10.166, 13.679], [10.494, 8.743, 24.658], [8.741, 9.058, 22.845], [5.243, 9.057, 22.839], [7.766, 9.57, 16.616], [8.81, 0.955, 18.616], [5.239, 2.342, 24.231], [1.844, 3.217, 15.623], [1.58, 5.755, 20.107], [5.162, 5.527, 18.935], [5.791, 9.875, 16.973], [6.992, 10.276, 20.968], [1.736, 2.342, 24.23], [5.353, 8.654, 15.073], [1.735, 3.809, 22.838], [1.737, 7.593, 24.225], [5.218, 10.427, 18.757], [10.686, 5.394, 16.35], [1.918, 0.505, 16.397], [6.994, 1.052, 24.602], [5.238, 3.804, 22.836], [3.487, 6.3, 24.59], [10.491, 10.18, 23.131], [8.734, 6.335, 22.648], [3.486, 4.923, 23.126], [8.735, 3.808, 22.84], [1.729, 6.333, 22.645], [10.43, 3.951, 13.89], [10.223, 10.461, 20.88], [10.462, 7.667, 14.997], [0.383, 9.41, 14.225], [4.325, 2.6, 19.913], [3.488, 8.74, 24.656], [6.74, 4.208, 17.207], [5.23, 0.917, 20.438], [10.38, 6.843, 20.011], [6.989, 6.3, 24.604], [9.271, 3.962, 18.769], [6.988, 8.742, 24.661], [8.922, 5.468, 20.203], [6.994, 10.175, 23.134], [8.746, 1.084, 22.649], [8.439, 0.727, 15.822], [5.215, 4.29, 20.405], [6.987, 4.927, 23.13], [6.97, 2.391, 19.999], [10.486, 3.494, 24.658], [3.488, 1.051, 24.598], [8.74, 7.59, 24.232], [3.487, 3.492, 24.656], [8.038, 6.568, 18.709], [9.146, 2.59, 16.457], [1.74, 9.06, 22.834], [10.484, 6.301, 24.6], [3.491, 10.176, 23.131], [1.692, 2.075, 20.336], [6.712, 1.406, 16.864], [6.98, 0.934, 14.31], [2.305, 6.987, 18.652], [2.562, 8.212, 14.262], [2.104, 6.889, 16.423], [4.41, 6.243, 15.907], [9.236, 5.721, 14.468], [10.4, 10.543, 15.88], [9.878, 8.862, 18.451], [4.016, 10.112, 13.866], [6.756, 9.54, 12.47], [5.636, 8.033, 17.718], [4.04, 0.422, 16.044], [1.88, 9.11, 16.893], [2.466, 6.954, 12.464], [2.378, 3.268, 12.975], [5.852, 5.535, 10.954], [4.514, 7.978, 20.162], [4.941, 3.129, 15.651]]}, "run_times": ["melt and quench of 2 cells with the learned potential PET-MAD, 64 runs (164 atoms): 2,146 to 8,077 s each on 4 vCPUs (AMD EPYC, Intel Xeon).", "r²SCAN relaxation, 128 runs (164 atoms): 296 to 2,464 s each on 16 vCPUs (AMD EPYC, Intel Xeon).", "HSE06 single point, 4 runs (164 atoms): 992 to 1,272 s each on 16 vCPUs (Intel Xeon)."]}